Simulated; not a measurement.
{"series": "F at the O vacancy of amorphous Al₂O₃ in a stack of Al₂O₃ on GaN(0001), by its depth at interface 1, the Ga face, (0001), of GaN under Al₂O₃", "what_changes": "its depth, and with it the local bonds and strain, which differ from site to site", "about": "These values are gathered from the members' own records, and the series may have further members that aren't given here. A pair of members is compared in the methods that have both. The methods disagree on it if two put it in opposite orders, each by more than any stated margin, and it's otherwise too close to tell if one is within that margin. Signs are counted likewise. A percentage is null where the mean size is within the margin. Agreement between methods doesn't show that they're right.", "quantities": [{"quantity": "the binding energy against the free atoms or radicals, in eV, with the Fermi level at mid-gap in GaN", "methods_and_checks": ["Plane-wave PAW DFT, with waves that fade out about a cutoff of 510 eV and end at 561, the one k-point (¼, ¼, ¼) and 0.01 eV of Gaussian smearing. The meta-GGA r²SCAN and the screened hybrid HSE06 each relaxed all the atoms, at a fixed lattice. The learned potential PET-MAD proposed the forms. Each defect is in its lowest held charge, and a group such as OH is whole unless a note says otherwise. A layer's band edges are calculated apart, in the same functional on a k-mesh, and lined up by the potential at its inner atoms. They are the bulk material's, and lack a thin layer's confinement, though a monolayer's are those of the lone sheet. A crystal's have r²SCAN's shift from spin–orbit coupling, which nothing else has, and a glass's lie in the tails of its bands. Against 10 measured activation energies of H₂'s reaction with dangling bonds and of the H's loss, with zero-point terms, HSE06 was 0.35 eV off on average (16% of their size). That missed our marks, but beat predicting no change between like cases. The others' mean misses were: HISS 0.36 eV (17%), r²SCAN 0.39 eV (18%). At the Si and Ge of a channel, its barriers counted from H₂ in the gas were on average 0.33 eV too low (21%), and its energies to free an H atom 0.48 eV too high (18%). Some of the measured barriers count from H₂ dissolved in the oxide, which could move that first error by 0.1 eV (6%) either way. Those are all in Si, SiGe, SiC or SiO₂, and no other material's, passivant's or step's energy was checked. r²SCAN's anharmonic X–H stretches were on average 2.6% from 12 measured ones, some of them on free surfaces. That failed our check, as it did no better between like cases than predicting no change. Against 10 measured levels of dangling bonds at Si and SiC under SiO₂, HSE06 was 0.58 eV off on average (28% of the gap). That failed our check, as it did no better between like cases than predicting no change. On Si its +1/0 levels were on average 0.31 eV too low (28%), and its 0/−1 levels 0.13 eV too high (12%). On SiC those of a C adatom over a second-layer C, which may not be the measured centre, were 2.01 eV too high (62%). On the hollow site, which was tried afterwards, its +1/0 level was 0.43 eV too low (13%), and its 0/−1 level 0.92 eV too high (28%). Against 46 measured levels of main-group defects in bulk crystals, placed in the middle of such stacks' channels, HSE06 gave a value for 43, and was 0.13 eV off on average (7% of the gap). That missed our marks, but beat predicting no change between like cases. Against 24 measured levels of transition metals placed likewise, HSE06 was 0.18 eV off on average (13% of the gap). That passed our check. Against 9 measured levels in insulators, which are less surely assigned, HSE06 gave a value for 7, and was 0.54 eV off on average (8% of the insulator's calculated gap), mostly too low. That missed our marks, but beat predicting no change between like cases. Against 36 measured valence offsets at insulators, HSE06 was 0.73 eV off on average (36% of their size), mostly too low. That missed our marks, but beat predicting no change between like cases. HSE06's isotropic hyperfine couplings were a median of 22% from 9 measured ones. That missed our marks, but beat predicting no change between like cases. For Al₂O₃ on GaN(0001), the HSE06 barrier for holes from GaN into amorphous Al₂O₃, at its (0001) face, is 0.65 eV (60%) under the median of 5 laboratories' measurements, which span 1.4 eV. For Al₂O₃ on GaN(0001), the HSE06 barrier for holes from GaN into amorphous Al₂O₃, at its (000-1) face, is 0.56 eV (28%) under one laboratory's measurement. For Al₂O₃ on GaN(0001), the HSE06 barrier for electrons from GaN into amorphous Al₂O₃, at its (0001) face, is 0.40 eV (18%) under one laboratory's measurement. On Al₂O₃ on GaN(0001): The disorder of so small a cell leaves a built-in field of about 0.9 V/nm in the film, in HSE06, which shifts its levels with depth. The Al₂O₃ has partly ordered, following the crystal, with its O in five planes, so it is no true glass, though its band edges are taken as the glass's."], "members": [{"member": "at a depth of 0.8 Å (O157, which was bonded to two Al and one Ga)", "note": "At mid-gap HSE06 has the charge +2 when bare, and +1 with the passivant.", "HSE06": 5.84, "HISS": 6.11, "r²SCAN": 6.32}, {"member": "at a depth of 1.1 Å (O154, which was bonded to two Al and one Ga)", "note": "At mid-gap HSE06 has the charge +2 when bare, and +1 with the passivant. Bare: In HSE06's charge +2 and +1 the stack has rebonded well beyond the defect, and an atom over 5 Å away has moved by over 1 Å. Its energy and levels include that rearrangement. With the passivant: In HSE06's charge +1 the stack has rebonded well beyond the defect, and an atom over 5 Å away has moved by over 1 Å. Its energy and levels include that rearrangement.", "HSE06": 5.45, "HISS": 5.63, "r²SCAN": 5.91}, {"member": "at a depth of 2.7 Å (O206, which was bonded to three Al)", "note": "At mid-gap HSE06 has the charge +2 when bare, and +1 with the passivant. Bare: In HSE06's charge +2 and +1 the atoms that have moved or rebonded reach nearly or right across the cell, so that form may need its own periodic images. Bare: In r²SCAN charge 0 lies 0.19 eV lower, by its relaxation alone, once the defect has moved to a site nearby, which isn't counted here. ", "HSE06": 3.95, "HISS": 4.11, "r²SCAN": 4.38}, {"member": "at a depth of 4.8 Å (O207, which was bonded to three Al)", "note": "At mid-gap HSE06 has the charge +2 when bare, and +1 with the passivant. Bare: In charge +2 the atoms ended in different forms in HSE06 and r²SCAN, so part of their difference is one of structure. ", "HSE06": 6.37, "HISS": 6.58, "r²SCAN": 6.82}], "agreement": {"margin": 0.05, "all methods": {"on_each_member's_sign": {"agree": 4, "disagree": 0}, "on_each_pair's_order": {"agree": 6, "disagree": 0}}, "HISS against HSE06": {"on_each_member's_sign": {"agree": 4, "disagree": 0}, "on_each_pair's_order": {"agree": 6, "disagree": 0}, "mean_difference": 0.205, "mean_absolute_difference_as_percent_of_the_mean_size": 3.8, "mean_absolute_difference_in_changes_between_members_as_percent_of_their_mean_size": 4.7}, "r²SCAN against HSE06": {"on_each_member's_sign": {"agree": 4, "disagree": 0}, "on_each_pair's_order": {"agree": 6, "disagree": 0}, "mean_difference": 0.455, "mean_absolute_difference_as_percent_of_the_mean_size": 8.4, "mean_absolute_difference_in_changes_between_members_as_percent_of_their_mean_size": 2.1}}}, {"quantity": "the energy that passivation takes up, in eV, with atoms exchanged with their elements and the Fermi level at mid-gap in GaN", "methods_and_checks": ["Plane-wave PAW DFT, with waves that fade out about a cutoff of 510 eV and end at 561, the one k-point (¼, ¼, ¼) and 0.01 eV of Gaussian smearing. The meta-GGA r²SCAN and the screened hybrid HSE06 each relaxed all the atoms, at a fixed lattice. The learned potential PET-MAD proposed the forms. Each defect is in its lowest held charge, and a group such as OH is whole unless a note says otherwise. A layer's band edges are calculated apart, in the same functional on a k-mesh, and lined up by the potential at its inner atoms. They are the bulk material's, and lack a thin layer's confinement, though a monolayer's are those of the lone sheet. A crystal's have r²SCAN's shift from spin–orbit coupling, which nothing else has, and a glass's lie in the tails of its bands. Against 10 measured activation energies of H₂'s reaction with dangling bonds and of the H's loss, with zero-point terms, HSE06 was 0.35 eV off on average (16% of their size). That missed our marks, but beat predicting no change between like cases. The others' mean misses were: HISS 0.36 eV (17%), r²SCAN 0.39 eV (18%). At the Si and Ge of a channel, its barriers counted from H₂ in the gas were on average 0.33 eV too low (21%), and its energies to free an H atom 0.48 eV too high (18%). Some of the measured barriers count from H₂ dissolved in the oxide, which could move that first error by 0.1 eV (6%) either way. Those are all in Si, SiGe, SiC or SiO₂, and no other material's, passivant's or step's energy was checked. r²SCAN's anharmonic X–H stretches were on average 2.6% from 12 measured ones, some of them on free surfaces. That failed our check, as it did no better between like cases than predicting no change. Against 10 measured levels of dangling bonds at Si and SiC under SiO₂, HSE06 was 0.58 eV off on average (28% of the gap). That failed our check, as it did no better between like cases than predicting no change. On Si its +1/0 levels were on average 0.31 eV too low (28%), and its 0/−1 levels 0.13 eV too high (12%). On SiC those of a C adatom over a second-layer C, which may not be the measured centre, were 2.01 eV too high (62%). On the hollow site, which was tried afterwards, its +1/0 level was 0.43 eV too low (13%), and its 0/−1 level 0.92 eV too high (28%). Against 46 measured levels of main-group defects in bulk crystals, placed in the middle of such stacks' channels, HSE06 gave a value for 43, and was 0.13 eV off on average (7% of the gap). That missed our marks, but beat predicting no change between like cases. Against 24 measured levels of transition metals placed likewise, HSE06 was 0.18 eV off on average (13% of the gap). That passed our check. Against 9 measured levels in insulators, which are less surely assigned, HSE06 gave a value for 7, and was 0.54 eV off on average (8% of the insulator's calculated gap), mostly too low. That missed our marks, but beat predicting no change between like cases. Against 36 measured valence offsets at insulators, HSE06 was 0.73 eV off on average (36% of their size), mostly too low. That missed our marks, but beat predicting no change between like cases. HSE06's isotropic hyperfine couplings were a median of 22% from 9 measured ones. That missed our marks, but beat predicting no change between like cases. For Al₂O₃ on GaN(0001), the HSE06 barrier for holes from GaN into amorphous Al₂O₃, at its (0001) face, is 0.65 eV (60%) under the median of 5 laboratories' measurements, which span 1.4 eV. For Al₂O₃ on GaN(0001), the HSE06 barrier for holes from GaN into amorphous Al₂O₃, at its (000-1) face, is 0.56 eV (28%) under one laboratory's measurement. For Al₂O₃ on GaN(0001), the HSE06 barrier for electrons from GaN into amorphous Al₂O₃, at its (0001) face, is 0.40 eV (18%) under one laboratory's measurement. On Al₂O₃ on GaN(0001): The disorder of so small a cell leaves a built-in field of about 0.9 V/nm in the film, in HSE06, which shifts its levels with depth. The Al₂O₃ has partly ordered, following the crystal, with its O in five planes, so it is no true glass, though its band edges are taken as the glass's."], "members": [{"member": "at a depth of 0.8 Å (O157, which was bonded to two Al and one Ga)", "note": "At mid-gap HSE06 has the charge +2 when bare, and +1 with the passivant.", "HSE06": -5.07, "HISS": -5.46, "r²SCAN": -5.46}, {"member": "at a depth of 1.1 Å (O154, which was bonded to two Al and one Ga)", "note": "At mid-gap HSE06 has the charge +2 when bare, and +1 with the passivant. Bare: In HSE06's charge +2 and +1 the stack has rebonded well beyond the defect, and an atom over 5 Å away has moved by over 1 Å. Its energy and levels include that rearrangement. With the passivant: In HSE06's charge +1 the stack has rebonded well beyond the defect, and an atom over 5 Å away has moved by over 1 Å. Its energy and levels include that rearrangement.", "HSE06": -4.67, "HISS": -4.99, "r²SCAN": -5.05}, {"member": "at a depth of 2.7 Å (O206, which was bonded to three Al)", "note": "At mid-gap HSE06 has the charge +2 when bare, and +1 with the passivant. Bare: In HSE06's charge +2 and +1 the atoms that have moved or rebonded reach nearly or right across the cell, so that form may need its own periodic images. Bare: In r²SCAN charge 0 lies 0.19 eV lower, by its relaxation alone, once the defect has moved to a site nearby, which isn't counted here. ", "HSE06": -3.17, "HISS": -3.46, "r²SCAN": -3.52}, {"member": "at a depth of 4.8 Å (O207, which was bonded to three Al)", "note": "At mid-gap HSE06 has the charge +2 when bare, and +1 with the passivant. Bare: In charge +2 the atoms ended in different forms in HSE06 and r²SCAN, so part of their difference is one of structure. ", "HSE06": -5.6, "HISS": -5.93, "r²SCAN": -5.96}], "agreement": {"margin": 0.05, "all methods": {"on_each_member's_sign": {"agree": 4, "disagree": 0}, "on_each_pair's_order": {"agree": 6, "disagree": 0}}, "HISS against HSE06": {"on_each_member's_sign": {"agree": 4, "disagree": 0}, "on_each_pair's_order": {"agree": 6, "disagree": 0}, "mean_difference": -0.333, "mean_absolute_difference_as_percent_of_the_mean_size": 7.2, "mean_absolute_difference_in_changes_between_members_as_percent_of_their_mean_size": 4.0}, "r²SCAN against HSE06": {"on_each_member's_sign": {"agree": 4, "disagree": 0}, "on_each_pair's_order": {"agree": 6, "disagree": 0}, "mean_difference": -0.37, "mean_absolute_difference_as_percent_of_the_mean_size": 8.0, "mean_absolute_difference_in_changes_between_members_as_percent_of_their_mean_size": 1.8}}}]}